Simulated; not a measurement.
{"formula": "KSn2VBr8", "space_group": "P-1", "property": "band gap", "method": {"name": "HSE06, without phonons or spin–orbit coupling, but for the values that name the coupling", "program": "dft", "known_error": "In our tests on 44 magnetic insulators of 3d metals, HSE06 missed the measured gap, mostly an edge of absorption, by 0.7 eV on average, and was usually too wide."}, "notes": ["Whether the gap is direct is judged in the zone of the magnetic cell, which is twice as large as the crystal's primitive cell and folds its bands.", "HSE06 can hold up moments and open a false gap in a compound that is really a metal, as many with one d electron or a mixed valence are.", "That is with the moments along c, and is only an estimate, since a magnet's band edges may be other states in the two methods.", "The remaining notes are on the crystal's structure and ground state.", "r²SCAN+U+rVV10 can choose the wrong magnetic order, or give one to a crystal that really has none."], "caution": "The crystal's structure or ground state is in some doubt; see the notes after the results.", "structure": {"cell": {"a": 6.895, "b": 6.857, "c": 8.537, "alpha": 89.02, "beta": 71.88, "gamma": 97.88}, "sites": [["K", "1a", 0, 0, 0], ["Sn", "2i", 0.3506, 0.4467, 0.2681], ["V", "1b", 0, 0, 0.5], ["Br", "2i", 0.1012, 0.7008, 0.6113], ["Br", "2i", 0.2268, 0.2119, 0.6317], ["Br", "2i", 0.2527, 0.5495, -0.0083], ["Br", "2i", 0.3191, 0.0395, 0.227]], "relaxed_in": "r²SCAN+U+rVV10 (U = 1 eV on V)", "starting_structure": "a calculated one from the Alexandria database"}, "values": {"band_gap_eV": 2.22, "gap_type": "direct", "least_direct_gap_eV": 2.22, "band_gap_with_spin_orbit_eV": 2.2, "sizes_of_the_largest_moments_within_atomic_spheres_μB": {"V": 1.84}}, "ground_state": {"method": "r²SCAN+U+rVV10", "program": "dft", "energy_above_hull_meV_per_atom": 54, "band_gap_eV": 1.29, "band_gap_with_spin_orbit_eV": 1.28, "magnetic_order": "antiferromagnetic", "kind_of_order_is_decided_in_this_method": false}, "notes_on_the_results": {"notes": ["The gap with spin–orbit coupling is HSE06's, less the 0.02 eV that the coupling takes from the gap in r²SCAN+U+rVV10 on this structure.", "The remaining notes are on the crystal's structure and ground state.", "The crystal's relaxation moved far from the starting structure.", "The magnetic order is undecided, since the lowest states are too close to rank with confidence.", "The gap depends on the order: in r²SCAN+U+rVV10 and on the same k-points, another state, with a net moment of 2.0 μB per formula unit, has a gap that is 0.18 eV narrower."]}, "run_times": {"this_property": ["HSE06 single point with band energies (24 atoms, 12 k-points, bands at 9 k-points, spin-polarised): 42 s on 32 vCPUs (AMD EPYC)."]}}